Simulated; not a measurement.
{"formula": "Tb5Au2Bi", "space_group": "I4/mcm", "property": "electric field gradients and quadrupole couplings", "method": {"name": "r²SCAN", "program": "our DFT code", "known_error": "These runs use's own PAW data, which differ from the ground state's."}, "notes": ["Spin–orbit coupling is left out, which can move the gradients at and beside Au and Bi. In our tests it moved some heavy elements' by next to nothing, and Bi's in Bi₂Se₃ by over half.", "In our tests on five metals of lanthanides with 4f in the core, each relaxed in both codes, our DFT code's and VASP's gradients at atoms other than the lanthanide and Pt differed by up to a quarter, and small ones and their asymmetries by more.", "Any hyperfine field from the 4f moments of Tb is left out.", "The remaining notes are on the crystal's structure and ground state.", "Tb is calculated as trivalent, with its 4f electrons held in the core, so their moment and levels are left out. Its PAW file is pslibrary's, regenerated with an added f projector that was set by agreement with VASP.", "The ground state's values with spin–orbit coupling are our DFT code's without it, plus the changes that VASP finds in r²SCAN, since our DFT code can't add it with our PAW files that hold 4f electrons in the core."], "caution": "Some of these results are doubtful; see the notes after them.", "values": {"sites": {"Tb1": {"Vzz_1e21_V_per_m2": null}, "Tb2": {"Vzz_1e21_V_per_m2": null}, "Au": {"Vzz_1e21_V_per_m2": -16.0, "asymmetry": 0.7, "isotope": "197Au", "quadrupole_coupling_size_MHz": 212, "highest_NQR_line_MHz": 114}, "Bi": {"Vzz_1e21_V_per_m2": -13.2, "asymmetry": 0.0, "Vzz_axis": "along c (towards a neighbouring Tb)", "isotope": "209Bi", "quadrupole_coupling_size_MHz": 135, "highest_NQR_line_MHz": 22.5}}}, "structure": {"cell": {"a": 8.133, "c": 13.115}, "sites": [["Tb", "4c", 0, 0, 0], ["Tb", "16l", 0.1539, 0.6539, 0.1403], ["Au", "8h", 0.3621, 0.8621, 0], ["Bi", "4a", 0, 0, 0.25]], "relaxed_in": "r²SCAN", "starting_structure": "a calculated one from the Materials Project"}, "ground_state": {"method": "r²SCAN", "program": "our DFT code", "energy_above_hull_meV_per_atom": null, "magnetic_order_without_4f_moments": "none"}, "notes_on_the_results": {"notes": ["The gradients are for atoms at rest. Vzz is the tensor's principal value of largest size. A coupling is the size of eQVzz/h, for the isotope's tabulated quadrupole moment Q (Stone, IAEA, INDC(NDS)-0833, 2021, and for Bi arXiv:2503.19488). A site's number counts its element's sites in the structure's order.", "In 10²¹ V/m², Vzz comes out as +16.5 (asymmetry 0.00) at Tb1 and −4.88 (asymmetry 0.08) at Tb2. That isn't given as a value, since the 4f electrons are frozen as a round shell, which leaves out their own gradient.", "By Löwdin's projections in our DFT code, Bi's p orbital along the axis of Vzz holds 1.31 electrons, and the two across it 1.29 each on average. These counts move charge from anions to cations, so they compare only between sites with like neighbours, and to about 0.03 electron. In our tests an imbalance of under 0.2 electron followed the gradient poorly.", "The gradient at Au is less sure than the known error says. Those of linear gold(I) were 11 to 38% too small, and those of square-planar gold(III) up to 1.9 mm/s off, most of all where the measured one is near zero.", "At Au, a coarser mesh of k-points may change the gradient by up to a quarter, or by 0.04 × 10²¹ V/m² where it is small.", "The remaining notes are on the crystal's structure and ground state.", "We don't give the energy above the hull, which is in doubt."]}, "run_times": {"this_property": ["Our DFT code, r²SCAN single point with electric field gradients (16 atoms, 432 k-points): 2.3 min on 4 vCPUs (Intel Xeon).", "Our DFT code, r²SCAN single point with electric field gradients on a coarser k-mesh as a check (16 atoms, 200 k-points): 2.4 min on 4 vCPUs (Intel Xeon).", "Our DFT code, r²SCAN single point (16 atoms, 200 k-points): 45 s on 4 vCPUs (AMD EPYC).", "Together these used 22 vCPU-minutes."]}}